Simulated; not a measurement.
{"material": "amorphous SiO₂/largely crystalline HfO₂ with an oxide layer of 75% Tl and 25% Lu", "family": "dipole layers between amorphous silica and largely crystalline hafnia", "design": {"dopant": "Tl", "codopant": "Lu", "share": 25}, "added_cations_1e14_per_cm2": {"Lu": 1.81, "Tl": 5.44}, "method": "Learned potentials made this structure. NEP89 quenched the two films, and PET-MAD relaxed them, and then, with every mass set to 25 u, melted the middle of the stack at 5000 K, held it at 3200 K for 4.5 ps, cooled it to 1400 K in 9 ps and then to 100 K, and relaxed it. r²SCAN at 500 eV (PAW, Γ point, dipole correction) then relaxed it for up to 12 steps, towards 0.12 eV/Å. Atoms tagged 0 stayed where the potentials put them, and those tagged 2 moved as one body. The undoped stacks' and crystalline oxides' values were calculated beforehand in the DFT code, with the same PAW files. A threshold shift is the vacuum step of a blank, which is the same stack with a layer of HfO₂, less this stack's.", "check_against_measurements": "This method missed its check: for six elements, differences between mean shifts were 0.32 V off, where 0.25 was allowed and predicting no change gives 0.44. That supports a large change's direction, and not its size. The other quantities are unchecked. No measured shift was compared for Lu. No measured shift was compared for Tl.", "limits": "There is no silicon channel, gate metal or fixed charge, and the layer was put at the interface by hand. The potentials have no explicit long-range electrostatics. PET-MAD's energies favour large dipoles more than r²SCAN's do, so it probably exaggerates differences between layers. The slab's free faces can set its gap. The melt's height is fixed by an assumed volume for each oxide, which the added thickness mostly repeats.", "note": "This is one small glass. Its step scatters from glass to glass by 0.6 to 1.2 V, depending on the layer, so only the mean of many is a prediction. A state's shares are as the DFT code divides it among the atoms, and another division would give other shares.", "zero_of_the_shifts": "The blank only adds HfO₂ to HfO₂, which should shift nothing, yet its vacuum step lies 0.26 ± 0.05 V from that of the stack with no layer, for an unknown cause. So the zero of these shifts is unsure by about that much, and those from the blank were mostly more negative than the measured ones.", "threshold_shift_of_all_cells_V": {"mean": -0.872, "standard_error": 0.071, "cells": 125, "mean_from_the_stack_with_no_layer": -0.607}, "r2SCAN": {"vacuum_step_hafnia_less_silica_eV": -1.302, "slab_gap_eV": 3.412, "highest_filled_state_shares": {"O": 0.62, "Si": 0.02, "Hf": 0.04, "Lu": 0.02, "Tl": 0.31}, "lowest_empty_state_shares": {"O": 0.43, "Si": 0.0, "Hf": 0.57, "Lu": 0.0, "Tl": 0.0}, "threshold_shift_V": -0.063, "largest_force_left_eV_per_angstrom": 0.06, "dopants": {"Lu": {"effective_coordination_number": 4.93, "oxygen_bond_angstrom": 2.193, "share_of_its_oxygens_on_Si": 0.55, "share_of_its_oxygens_on_Hf": 0.55}, "Tl": {"effective_coordination_number": 3.8, "oxygen_bond_angstrom": 2.704, "share_of_its_oxygens_on_Si": 0.59, "share_of_its_oxygens_on_Hf": 0.5}}, "Si_O_Si_bridges": 42, "oxygens_on_one_Si": 12, "O_O_bonds": 0}, "structure_from_the_learned_potentials": {"cell_angstrom": [10.5, 10.5, 29.0], "elements": "O O O O O Si Si O Si Si Si Si O O O O O O Si O O O Si O Si Si O Si Si O O O O O O Si O O O O Si O O O O Si Si Si O O O Si Si Si O O O O O O O Si O O O Si O O Si Si O O Hf O O O Hf Hf O O O O Hf O O Hf O O Hf O Hf O O O Hf O O O O O Hf Hf O O O O O O O Hf O O O O O O O Hf Hf Hf Hf O O O O O Hf O O Hf Hf O O Hf Hf O O Hf Hf O Hf Hf O O O Lu O Tl Lu O O Tl O Tl Tl Tl O Tl", "tags": "00011101110100101100001110110011101000110001010010101100001001111000111112211211212111211122221112222112222221121112112221112222221211211211122111111111111111", "positions_angstrom": [[0.65, 7.372, 8.566], [7.923, 1.244, 8.795], [8.606, 9.774, 5.782], [1.763, 3.107, 12.474], [3.562, 1.333, 13.245], [7.434, 7.196, 9.915], [7.054, 9.508, 6.224], [6.054, 8.09, 10.268], [7.791, 2.877, 9.155], [4.365, 10.369, 13.493], [3.577, 5.791, 7.157], [0.037, 6.478, 16.995], [9.646, 9.429, 8.089], [1.666, 3.479, 5.23], [8.836, 8.037, 10.071], [0.365, 2.667, 7.328], [10.273, 4.918, 11.61], [3.43, 9.377, 9.916], [6.63, 6.561, 6.96], [2.725, 1.775, 6.851], [2.504, 6.864, 6.557], [7.392, 6.573, 8.404], [9.848, 1.298, 15.206], [1.95, 0.634, 11.35], [5.22, 3.259, 10.88], [6.426, 0.661, 8.532], [5.668, 0.214, 9.884], [8.64, 4.699, 11.565], [10.016, 9.482, 6.521], [9.395, 3.806, 5.457], [8.577, 3.453, 10.458], [7.707, 5.927, 10.92], [9.026, 2.197, 14.145], [0.58, 0.2, 6.338], [4.526, 4.684, 10.441], [1.262, 1.297, 7.341], [8.175, 3.65, 7.77], [7.003, 2.709, 5.531], [6.222, 2.962, 9.617], [5.925, 3.265, 12.293], [0.353, 3.848, 6.181], [1.536, 0.612, 8.77], [5.041, 6.431, 7.248], [0.023, 8.052, 16.555], [3.737, 4.37, 6.411], [4.995, 9.379, 10.518], [5.783, 1.675, 5.84], [3.136, 2.977, 5.846], [7.074, 5.406, 15.608], [4.432, 2.27, 5.113], [8.234, 4.615, 13.1], [7.929, 3.869, 6.183], [2.978, 4.911, 10.064], [1.987, 10.194, 10.031], [6.676, 9.743, 7.797], [6.801, 7.912, 6.055], [5.627, 1.62, 7.474], [6.175, 0.134, 5.398], [4.834, 9.609, 12.104], [0.434, 5.36, 6.798], [0.163, 8.031, 6.105], [10.184, 8.478, 9.276], [0.724, 9.189, 10.304], [3.911, 2.263, 10.863], [3.272, 9.501, 14.266], [0.928, 6.899, 7.011], [2.892, 5.455, 8.588], [7.207, 5.324, 6.073], [2.77, 1.891, 11.956], [1.236, 4.313, 11.474], [1.787, 3.74, 10.033], [2.286, 5.607, 11.408], [10.194, 2.281, 18.46], [1.559, 0.092, 21.874], [10.304, 8.197, 23.884], [6.6, 5.089, 19.035], [8.049, 8.963, 19.992], [3.307, 1.508, 22.358], [1.419, 6.219, 17.942], [1.475, 3.401, 18.504], [6.808, 0.139, 23.829], [10.138, 2.462, 16.374], [10.305, 6.757, 22.361], [4.396, 5.924, 17.18], [0.887, 0.314, 17.896], [6.794, 1.679, 18.407], [5.055, 7.872, 22.071], [2.829, 9.009, 19.662], [9.581, 9.618, 17.388], [3.335, 3.786, 20.118], [5.056, 9.345, 23.459], [8.567, 5.343, 21.875], [3.306, 0.139, 23.831], [8.553, 7.869, 22.073], [3.244, 2.308, 18.478], [3.162, 1.044, 20.09], [10.418, 6.237, 20.3], [6.802, 8.198, 23.887], [5.056, 2.623, 22.067], [6.807, 5.388, 23.83], [5.056, 4.094, 23.458], [1.654, 5.146, 19.752], [4.989, 0.727, 18.173], [10.309, 5.388, 23.834], [3.306, 5.39, 23.832], [3.307, 8.199, 23.885], [8.567, 0.092, 21.875], [1.558, 5.342, 21.875], [10.308, 0.137, 23.832], [8.603, 5.571, 19.613], [7.236, 3.028, 16.953], [8.556, 2.62, 22.072], [3.134, 6.419, 20.121], [3.025, 1.856, 16.588], [2.906, 8.695, 16.904], [1.555, 7.87, 22.074], [7.265, 7.126, 20.299], [1.24, 10.183, 19.837], [3.304, 6.759, 22.36], [6.804, 6.759, 22.361], [1.556, 9.344, 23.46], [0.725, 0.566, 14.747], [9.19, 6.205, 17.872], [8.65, 0.923, 18.331], [5.061, 0.096, 21.874], [10.308, 2.948, 23.882], [8.556, 9.343, 23.46], [6.804, 2.949, 23.884], [1.559, 2.62, 22.07], [1.558, 4.093, 23.459], [6.029, 4.791, 17.125], [3.308, 2.948, 23.884], [5.137, 8.343, 18.711], [3.437, 7.413, 18.21], [6.805, 1.51, 22.359], [0.126, 1.397, 20.256], [7.94, 8.785, 18.03], [8.56, 4.094, 23.459], [4.692, 9.976, 19.707], [6.699, 10.378, 19.958], [5.291, 4.029, 20.183], [10.308, 1.507, 22.358], [5.057, 5.344, 21.873], [6.592, 2.5, 20.216], [10.052, 9.137, 19.59], [2.348, 10.47, 16.001], [5.66, 0.34, 14.323], [6.036, 8.56, 16.204], [8.752, 4.124, 15.212], [10.426, 5.432, 15.752], [9.225, 3.736, 19.291], [2.093, 4.129, 15.525], [4.976, 3.295, 18.242], [5.226, 2.618, 14.837], [0.896, 8.771, 13.473], [7.587, 1.044, 12.539], [8.947, 0.055, 15.77], [5.959, 5.755, 13.32]]}, "structure_after_r2SCAN": {"cell_angstrom": [10.5, 10.5, 29.0], "elements": "O O O O O Si Si O Si Si Si Si O O O O O O Si O O O Si O Si Si O Si Si O O O O O O Si O O O O Si O O O O Si Si Si O O O Si Si Si O O O O O O O Si O O O Si O O Si Si O O Hf O O O Hf Hf O O O O Hf O O Hf O O Hf O Hf O O O Hf O O O O O Hf Hf O O O O O O O Hf O O O O O O O Hf Hf Hf Hf O O O O O Hf O O Hf Hf O O Hf Hf O O Hf Hf O Hf Hf O O O Lu O Tl Lu O O Tl O Tl Tl Tl O Tl", "tags": "00011101110100101100001110110011101000110001010010101100001001111000111112211211212111211122221112222112222221121112112221112222221211211211122111111111111111", "positions_angstrom": [[0.65, 7.372, 8.566], [7.923, 1.244, 8.795], [8.606, 9.774, 5.782], [1.786, 3.051, 12.458], [3.582, 1.232, 13.233], [7.445, 7.161, 9.926], [7.054, 9.508, 6.224], [6.064, 8.054, 10.241], [7.794, 2.869, 9.149], [4.376, 10.256, 13.45], [3.577, 5.791, 7.157], [0.104, 6.128, 16.947], [9.646, 9.429, 8.089], [1.666, 3.479, 5.23], [8.843, 8.011, 10.069], [0.365, 2.667, 7.328], [10.303, 4.877, 11.588], [3.426, 9.342, 9.864], [6.63, 6.561, 6.96], [2.725, 1.775, 6.851], [2.504, 6.864, 6.557], [7.392, 6.573, 8.404], [9.878, 0.974, 15.145], [1.971, 0.591, 11.336], [5.225, 3.231, 10.88], [6.426, 0.661, 8.532], [5.654, 0.193, 9.865], [8.672, 4.645, 11.558], [10.016, 9.482, 6.521], [9.395, 3.806, 5.457], [8.608, 3.424, 10.435], [7.738, 5.89, 10.931], [9.052, 1.896, 14.103], [0.58, 0.2, 6.338], [4.54, 4.65, 10.416], [1.262, 1.297, 7.341], [8.175, 3.65, 7.77], [7.003, 2.709, 5.531], [6.23, 2.943, 9.617], [5.926, 3.22, 12.293], [0.353, 3.848, 6.181], [1.536, 0.612, 8.77], [5.041, 6.431, 7.248], [0.09, 7.702, 16.524], [3.737, 4.37, 6.411], [4.994, 9.337, 10.467], [5.783, 1.675, 5.84], [3.136, 2.977, 5.846], [7.146, 5.099, 15.639], [4.432, 2.27, 5.113], [8.294, 4.456, 13.089], [7.929, 3.869, 6.183], [2.992, 4.882, 10.054], [1.993, 10.172, 10.01], [6.676, 9.743, 7.797], [6.801, 7.912, 6.055], [5.627, 1.62, 7.474], [6.175, 0.134, 5.398], [4.836, 9.547, 12.046], [0.434, 5.36, 6.798], [0.163, 8.031, 6.105], [10.179, 8.472, 9.275], [0.721, 9.182, 10.296], [3.922, 2.229, 10.861], [3.298, 9.334, 14.172], [0.928, 6.899, 7.011], [2.892, 5.455, 8.588], [7.207, 5.324, 6.073], [2.797, 1.83, 11.958], [1.263, 4.265, 11.464], [1.805, 3.709, 10.013], [2.31, 5.558, 11.409], [10.254, 1.905, 18.413], [1.625, -0.344, 21.814], [10.37, 7.761, 23.824], [6.652, 4.68, 19.002], [8.125, 8.556, 19.937], [3.372, 1.073, 22.298], [1.479, 5.846, 17.884], [1.529, 3.015, 18.448], [6.874, -0.297, 23.769], [10.171, 2.116, 16.33], [10.37, 6.321, 22.301], [4.419, 5.504, 17.14], [0.944, -0.073, 17.835], [6.856, 1.293, 18.35], [5.121, 7.436, 22.01], [2.88, 8.599, 19.57], [9.62, 9.265, 17.324], [3.391, 3.374, 20.07], [5.122, 8.909, 23.399], [8.633, 4.908, 21.815], [3.372, -0.296, 23.77], [8.619, 7.434, 22.013], [3.302, 1.914, 18.438], [3.231, 0.63, 20.033], [10.483, 5.815, 20.245], [6.868, 7.762, 23.827], [5.121, 2.187, 22.007], [6.873, 4.952, 23.77], [5.122, 3.659, 23.398], [1.725, 4.754, 19.695], [5.066, 0.316, 18.115], [10.375, 4.952, 23.774], [3.372, 4.954, 23.772], [3.373, 7.764, 23.825], [8.633, -0.344, 21.815], [1.624, 4.906, 21.815], [10.374, -0.298, 23.772], [8.66, 5.168, 19.555], [7.288, 2.648, 16.903], [8.622, 2.185, 22.012], [3.208, 6.005, 20.058], [3.106, 1.474, 16.541], [3.034, 8.315, 16.793], [1.621, 7.434, 22.014], [7.333, 6.72, 20.238], [1.3, 9.78, 19.77], [3.37, 6.324, 22.3], [6.869, 6.323, 22.301], [1.622, 8.909, 23.4], [0.76, 0.27, 14.666], [9.271, 5.809, 17.828], [8.709, 0.536, 18.281], [5.127, -0.34, 21.814], [10.374, 2.512, 23.822], [8.622, 8.908, 23.4], [6.87, 2.513, 23.823], [1.625, 2.184, 22.01], [1.624, 3.658, 23.399], [6.07, 4.409, 17.086], [3.374, 2.512, 23.824], [5.202, 7.933, 18.642], [3.488, 7.031, 18.132], [6.871, 1.075, 22.299], [0.189, 0.994, 20.194], [8.009, 8.396, 17.978], [8.625, 3.658, 23.399], [4.765, 9.561, 19.639], [6.761, 9.958, 19.912], [5.35, 3.618, 20.13], [10.373, 1.071, 22.298], [5.123, 4.909, 21.813], [6.664, 2.097, 20.164], [10.119, 8.74, 19.536], [2.352, 10.114, 15.965], [5.681, 0.197, 14.276], [6.041, 8.299, 16.157], [8.805, 3.818, 15.182], [10.497, 5.106, 15.687], [9.235, 3.321, 19.23], [2.168, 3.83, 15.512], [5.038, 2.879, 18.203], [5.232, 2.381, 14.881], [0.975, 8.544, 13.298], [7.59, 0.928, 12.443], [8.998, -0.292, 15.703], [6.004, 5.593, 13.382]]}, "run_times": ["melt and quench of 2 cells with the learned potential PET-MAD, 64 runs (158 atoms): 1,978 to 5,809 s each on 4 vCPUs (AMD EPYC, Intel Xeon).", "r²SCAN relaxation, 126 runs (158 atoms): 113 to 1,008 s each on 16 vCPUs (AMD EPYC, Intel Xeon).", "HSE06 single point, 3 runs (158 atoms): 393 to 486 s each on 16 vCPUs (AMD EPYC)."]}